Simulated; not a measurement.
{"material": "amorphous SiO₂/largely crystalline HfO₂ with an oxide layer of 50% La and 50% Na, at 10.9×10¹⁴ cations/cm²", "family": "thinner and thicker dipole layers between amorphous silica and largely crystalline hafnia", "design": {"dopant": "Na", "codopant": "La", "share": 50, "cations": 12}, "added_cations_1e14_per_cm2": {"La": 5.44, "Na": 5.44}, "method": "Learned potentials made this structure. NEP89 quenched the two films, and PET-MAD relaxed them, and then, with every mass set to 25 u, melted the middle of the stack at 5000 K, held it at 3200 K for 4.5 ps, cooled it to 1400 K in 9 ps and then to 100 K, and relaxed it. r²SCAN at 500 eV (PAW, Γ point, dipole correction) then relaxed it for up to 12 steps, towards 0.12 eV/Å. Atoms tagged 0 stayed where the potentials put them, and those tagged 2 moved as one body. The undoped stacks' and crystalline oxides' values were calculated beforehand in the DFT code, with the same PAW files. A threshold shift is the vacuum step of a blank, which is the same stack with a layer of HfO₂, less this stack's. The blank's layer has as many cations as this one. What HSE06 adds to the blank is taken from a blank with eight. No cell was tested for whether bonds still join the silica to the hafnia.", "check_against_measurements": "At this dose the method failed its check. With La, Al and Y, mean shifts from the blank were 0.37 V off, where predicting no shift gives 0.29, though the three came out in the measured order. From the stack with no layer, which wasn't the check's zero, they were 0.20 V off. The measured values were interpolated or scaled from other doses, and the other elements and quantities are unchecked at this one. Measured with La alone, in other stacks: −55 mV for each 10¹⁴/cm² (Suarez-Segovia et al., IEEE Electron Device Letters), and −0.35 V from a cap of unknown dose (Sato et al., VLSI Symposium 2008). No measured shift was compared for Na.", "limits": "There is no silicon channel, gate metal or fixed charge, and the layer was put at the interface by hand. The potentials have no explicit long-range electrostatics. PET-MAD's energies favour large dipoles more than r²SCAN's do, so it probably exaggerates differences between layers. The slab's free faces can set its gap. The melt's height is fixed by an assumed volume for each oxide, which the added thickness mostly repeats.", "note": "This is one small glass. Its step scatters from glass to glass by 0.6 to 1.2 V, depending on the layer, so only the mean of many is a prediction. A state's shares are as the DFT code divides it among the atoms, and another division would give other shares.", "zero_of_the_shifts": "The blank only adds HfO₂ to HfO₂, which should shift nothing, yet its vacuum step lies 0.41 ± 0.05 V from that of the stack with no layer, for an unknown cause. So the zero of these shifts is unsure by about that much, and those from the blank were mostly more negative than the measured ones.", "threshold_shift_of_all_cells_V": {"mean": -1.613, "standard_error": 0.081, "cells": 126, "mean_from_the_stack_with_no_layer": -1.198}, "r2SCAN": {"vacuum_step_hafnia_less_silica_eV": -0.703, "slab_gap_eV": 4.078, "highest_filled_state_shares": {"O": 0.94, "Si": 0.0, "Hf": 0.04, "Na": 0.01, "La": 0.01}, "lowest_empty_state_shares": {"O": 0.42, "Si": 0.01, "Hf": 0.48, "Na": 0.02, "La": 0.08}, "threshold_shift_V": -1.091, "largest_force_left_eV_per_angstrom": 0.057, "dopants": {"La": {"effective_coordination_number": 4.36, "oxygen_bond_angstrom": 2.339, "share_of_its_oxygens_on_Si": 0.62, "share_of_its_oxygens_on_Hf": 0.33}, "Na": {"effective_coordination_number": 4.4, "oxygen_bond_angstrom": 2.378, "share_of_its_oxygens_on_Si": 0.33, "share_of_its_oxygens_on_Hf": 0.7}}, "Si_O_Si_bridges": 40, "oxygens_on_one_Si": 16, "O_O_bonds": 0}, "structure_from_the_learned_potentials": {"cell_angstrom": [10.5, 10.5, 31.0], "elements": "O O O O O O O O O O Si O O Si O Si O Si Si Si O O Si O Si Si O O O O O O O O O Si Si Si Si O O O O Si Si Si Si O O O O O O Si O Si Si Si O Si Si O O O Si O O O O O O O O O Hf O O Hf O O O O Hf Hf O Hf Hf O O O O O O O Hf Hf Hf O O O Hf O O O O Hf O O O O O Hf Hf O O O O Hf O O O Hf Hf O O Hf Hf O O O Hf O Hf O O Hf Hf O Hf O Hf O O O Na Na La Na O La O O Na O Na O La La O Na La O La O O O O O", "tags": "111111010110011001101100110001111110100000001100101011010100010101000000212212122222111121121111122112211112221212222211212122112222211111212211111111111111111111111111", "positions_angstrom": [[0.719, 6.205, 13.389], [9.877, 7.077, 15.512], [9.071, 10.111, 11.166], [1.109, 0.118, 10.897], [2.977, 1.399, 13.194], [9.696, 4.965, 11.49], [4.453, 9.65, 7.241], [10.235, 0.312, 13.532], [8.537, 1.467, 6.792], [8.463, 7.236, 10.862], [0.858, 6.608, 15.005], [7.376, 3.233, 5.479], [0.946, 4.693, 7.481], [4.055, 2.522, 12.874], [5.753, 0.016, 10.973], [6.876, 3.673, 9.402], [5.668, 2.308, 7.004], [7.099, 2.654, 13.127], [2.517, 3.886, 10.56], [7.638, 4.477, 6.52], [7.49, 4.757, 10.375], [7.007, 2.128, 9.863], [7.037, 1.801, 6.264], [3.736, 7.984, 9.3], [9.06, 3.66, 15.021], [10.31, 10.219, 10.078], [4.227, 7.091, 6.893], [0.634, 2.072, 7.072], [2.06, 8.692, 7.374], [8.263, 1.828, 12.29], [9.193, 5.623, 17.681], [7.582, 3.182, 18.156], [1.798, 7.97, 14.916], [9.854, 3.068, 16.29], [1.516, 4.194, 11.808], [10.15, 5.696, 7.505], [8.66, 6.327, 16.314], [1.544, 3.213, 7.81], [5.978, 0.838, 9.651], [6.539, 0.26, 5.887], [0.088, 8.867, 9.206], [5.784, 6.479, 8.87], [7.687, 3.846, 8.018], [4.573, 2.698, 8.13], [3.315, 8.237, 15.544], [4.342, 6.501, 9.823], [0.469, 8.68, 7.624], [9.09, 5.178, 6.379], [3.157, 5.273, 9.856], [5.279, 3.87, 9.045], [5.611, 1.941, 13.122], [10.352, 9.984, 6.849], [3.749, 3.106, 11.319], [8.868, 0.315, 12.681], [9.738, 0.863, 8.979], [0.28, 4.836, 12.665], [5.798, 6.813, 7.262], [8.772, 5.774, 10.43], [4.536, 1.378, 9.086], [9.944, 0.983, 7.379], [3.575, 8.362, 7.711], [7.855, 2.591, 14.628], [6.461, 5.6, 6.433], [1.549, 5.437, 15.817], [6.073, 9.755, 7.104], [6.465, 7.538, 13.419], [9.519, 5.755, 8.998], [6.605, 8.215, 6.952], [3.15, 3.108, 7.469], [6.627, 10.364, 8.52], [1.504, 2.949, 9.398], [10.481, 7.232, 7.107], [4.583, 1.43, 23.704], [1.659, 2.894, 20.992], [1.081, 8.151, 25.093], [1.078, 9.405, 23.51], [10.143, 3.84, 13.791], [6.33, 5.566, 23.993], [3.13, 8.85, 17.086], [1.083, 6.679, 23.705], [6.329, 4.192, 25.463], [8.077, 9.407, 23.51], [9.83, 5.568, 23.993], [4.583, 2.899, 25.095], [5.764, 10.468, 16.941], [1.096, 4.78, 21.323], [7.742, 7.513, 21.626], [2.95, 5.425, 21.879], [8.08, 6.682, 23.703], [0.737, 7.675, 18.137], [4.971, 4.621, 20.055], [1.084, 4.154, 23.513], [9.977, 0.302, 21.772], [7.986, 7.036, 19.702], [4.441, 9.777, 21.356], [1.017, 8.766, 21.546], [5.697, 3.162, 18.999], [2.832, 1.752, 25.521], [2.83, 4.193, 25.471], [4.324, 1.734, 19.009], [4.579, 6.327, 20.997], [9.826, 1.753, 25.52], [2.832, 7.003, 25.521], [6.228, 0.179, 21.914], [6.474, 5.908, 21.901], [3.96, 0.361, 17.635], [3.161, 8.155, 21.29], [6.33, 9.443, 25.468], [8.081, 1.435, 23.694], [4.581, 6.682, 23.702], [3.925, 9.375, 14.566], [9.828, 0.317, 23.994], [0.659, 1.346, 20.354], [6.329, 7.0, 25.52], [9.83, 7.003, 25.519], [4.587, 9.406, 23.508], [4.578, 4.154, 23.512], [2.83, 0.317, 23.993], [9.336, 2.379, 20.297], [0.427, 1.848, 18.438], [1.08, 1.43, 23.71], [2.527, 8.122, 19.028], [4.582, 8.151, 25.093], [0.168, 4.73, 19.454], [2.831, 9.444, 25.462], [8.081, 2.901, 25.089], [9.551, 3.369, 18.346], [4.338, 6.982, 15.516], [8.081, 4.159, 23.507], [6.335, 1.75, 25.518], [8.08, 8.151, 25.094], [9.829, 4.194, 25.464], [6.333, 0.314, 23.992], [6.665, 2.435, 20.631], [2.823, 0.299, 21.892], [10.039, 6.699, 19.325], [7.926, 0.972, 21.009], [5.901, 8.18, 20.997], [1.081, 2.903, 25.097], [7.798, 10.188, 19.577], [2.832, 5.565, 23.998], [9.826, 9.444, 25.465], [4.134, 6.909, 19.085], [1.28, 6.896, 20.467], [3.999, 2.835, 21.662], [0.43, 0.883, 16.382], [6.518, 8.677, 18.638], [6.498, 2.205, 16.293], [4.176, 9.61, 19.312], [5.259, 5.699, 13.415], [3.885, 3.754, 13.932], [7.658, 9.992, 13.339], [5.216, 5.909, 17.293], [9.804, 5.462, 21.898], [9.698, 2.655, 10.562], [1.345, 9.788, 19.876], [6.325, 9.077, 14.95], [6.736, 8.521, 11.368], [6.848, 4.187, 12.837], [7.959, 4.165, 21.303], [2.879, 3.544, 16.077], [4.874, 6.699, 11.31], [1.885, 10.068, 12.984], [8.254, 5.052, 15.341], [9.676, 8.091, 21.255], [7.428, 7.37, 16.586], [4.894, 3.709, 17.109], [2.722, 1.304, 16.443]]}, "structure_after_r2SCAN": {"cell_angstrom": [10.5, 10.5, 31.0], "elements": "O O O O O O O O O O Si O O Si O Si O Si Si Si O O Si O Si Si O O O O O O O O O Si Si Si Si O O O O Si Si Si Si O O O O O O Si O Si Si Si O Si Si O O O Si O O O O O O O O O Hf O O Hf O O O O Hf Hf O Hf Hf O O O O O O O Hf Hf Hf O O O Hf O O O O Hf O O O O O Hf Hf O O O O Hf O O O Hf Hf O O Hf Hf O O O Hf O Hf O O Hf Hf O Hf O Hf O O O Na Na La Na O La O O Na O Na O La La O Na La O La O O O O O", "tags": "111111010110011001101100110001111110100000001100101011010100010101000000212212122222111121121111122112211112221212222211212122112222211111212211111111111111111111111111", "positions_angstrom": [[0.633, 6.22, 13.34], [9.766, 7.113, 15.433], [9.056, 10.105, 11.158], [1.082, 0.16, 10.884], [2.94, 1.458, 13.18], [9.681, 4.901, 11.443], [4.453, 9.65, 7.241], [10.179, 0.367, 13.526], [8.537, 1.467, 6.792], [8.505, 7.228, 10.891], [0.749, 6.638, 14.952], [7.376, 3.233, 5.479], [0.946, 4.693, 7.481], [4.03, 2.554, 12.83], [5.763, 0.006, 10.964], [6.876, 3.673, 9.402], [5.668, 2.308, 7.004], [7.058, 2.66, 13.064], [2.496, 3.902, 10.553], [7.638, 4.477, 6.52], [7.463, 4.793, 10.344], [7.003, 2.127, 9.851], [7.037, 1.801, 6.264], [3.736, 7.984, 9.3], [8.961, 3.703, 14.968], [10.296, 10.219, 10.074], [4.227, 7.091, 6.893], [0.634, 2.072, 7.072], [2.06, 8.692, 7.374], [8.236, 1.839, 12.245], [9.044, 5.678, 17.602], [7.452, 3.225, 18.103], [1.699, 7.988, 14.856], [9.73, 3.127, 16.255], [1.503, 4.193, 11.814], [10.15, 5.696, 7.505], [8.535, 6.377, 16.227], [1.544, 3.213, 7.81], [5.978, 0.838, 9.651], [6.539, 0.26, 5.887], [0.088, 8.867, 9.206], [5.784, 6.479, 8.87], [7.687, 3.846, 8.018], [4.573, 2.698, 8.13], [3.204, 8.271, 15.492], [4.337, 6.498, 9.826], [0.469, 8.68, 7.624], [9.09, 5.178, 6.379], [3.132, 5.286, 9.841], [5.279, 3.87, 9.045], [5.572, 1.952, 13.054], [10.352, 9.984, 6.849], [3.733, 3.12, 11.28], [8.828, 0.335, 12.659], [9.738, 0.863, 8.979], [0.239, 4.827, 12.64], [5.798, 6.813, 7.262], [8.769, 5.766, 10.425], [4.536, 1.378, 9.086], [9.944, 0.983, 7.379], [3.575, 8.362, 7.711], [7.776, 2.615, 14.578], [6.461, 5.6, 6.433], [1.433, 5.47, 15.775], [6.073, 9.755, 7.104], [6.429, 7.585, 13.398], [9.519, 5.755, 8.998], [6.605, 8.215, 6.952], [3.15, 3.108, 7.469], [6.627, 10.364, 8.52], [1.504, 2.949, 9.398], [10.481, 7.232, 7.107], [4.39, 1.5, 23.619], [1.495, 2.976, 20.911], [0.888, 8.221, 25.009], [0.885, 9.475, 23.426], [10.079, 3.846, 13.764], [6.137, 5.637, 23.908], [2.99, 8.899, 17.015], [0.89, 6.75, 23.621], [6.136, 4.262, 25.379], [7.884, 9.477, 23.426], [9.638, 5.638, 23.909], [4.39, 2.97, 25.01], [5.626, 10.515, 16.881], [0.915, 4.851, 21.248], [7.582, 7.559, 21.54], [2.77, 5.491, 21.792], [7.887, 6.753, 23.619], [0.556, 7.747, 18.044], [4.801, 4.714, 19.939], [0.891, 4.224, 23.429], [9.788, 0.379, 21.712], [7.805, 7.089, 19.616], [4.264, 9.844, 21.279], [0.848, 8.817, 21.473], [5.561, 3.237, 18.927], [2.64, 1.822, 25.436], [2.637, 4.263, 25.387], [4.196, 1.805, 18.914], [4.398, 6.4, 20.923], [9.633, 1.823, 25.436], [2.64, 7.074, 25.437], [6.037, 0.269, 21.829], [6.288, 5.969, 21.818], [3.82, 0.414, 17.562], [2.988, 8.223, 21.232], [6.137, 9.514, 25.384], [7.888, 1.505, 23.61], [4.388, 6.752, 23.617], [3.805, 9.412, 14.51], [9.635, 0.387, 23.91], [0.506, 1.406, 20.302], [6.136, 7.071, 25.436], [9.638, 7.073, 25.435], [4.394, 9.476, 23.424], [4.385, 4.225, 23.428], [2.637, 0.388, 23.909], [9.184, 2.451, 20.238], [0.29, 1.906, 18.393], [0.887, 1.5, 23.626], [2.337, 8.195, 18.944], [4.389, 8.221, 25.008], [0.011, 4.809, 19.388], [2.638, 9.514, 25.378], [7.888, 2.971, 25.005], [9.412, 3.426, 18.297], [4.252, 7.042, 15.483], [7.888, 4.229, 23.423], [6.142, 1.82, 25.433], [7.887, 8.222, 25.01], [9.636, 4.265, 25.38], [6.14, 0.385, 23.908], [6.499, 2.533, 20.578], [2.631, 0.37, 21.799], [9.87, 6.769, 19.239], [7.754, 1.059, 20.952], [5.739, 8.26, 20.924], [0.888, 2.973, 25.013], [7.614, 10.287, 19.51], [2.639, 5.635, 23.913], [9.633, 9.514, 25.381], [3.951, 6.991, 19.02], [1.108, 6.971, 20.383], [3.832, 2.912, 21.548], [0.295, 0.995, 16.307], [6.361, 8.742, 18.577], [6.438, 2.238, 16.27], [3.982, 9.691, 19.243], [5.284, 5.714, 13.447], [3.869, 3.798, 13.874], [7.62, 10.019, 13.316], [5.067, 5.97, 17.284], [9.606, 5.56, 21.808], [9.784, 2.62, 10.61], [1.161, 9.843, 19.806], [6.215, 9.147, 14.898], [6.751, 8.508, 11.346], [6.818, 4.186, 12.749], [7.793, 4.247, 21.219], [2.796, 3.584, 16.008], [4.857, 6.697, 11.314], [1.825, 10.125, 13.002], [8.137, 5.1, 15.247], [9.497, 8.173, 21.162], [7.308, 7.428, 16.497], [4.818, 3.771, 17.013], [2.574, 1.35, 16.378]]}, "run_times": ["melt and quench of 2 cells with the learned potential PET-MAD, 64 runs (168 atoms): 3,001 to 10,819 s each on 4 vCPUs (AMD EPYC, Intel Xeon).", "r²SCAN relaxation, 126 runs (168 atoms): 140 to 1,086 s each on 16 vCPUs (AMD EPYC, Intel Xeon).", "HSE06 single point, 4 runs (168 atoms): 629 to 934 s each on 16 vCPUs (AMD EPYC, Intel Xeon)."]}